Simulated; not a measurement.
{"material": "amorphous Al₀.₉Sc₀.₁O₁.₅ on 4H-SiC", "family": "amorphous insulators on GaN and silicon carbide", "design": {"channel": "4H-SiC", "host": "Al", "guest": "Sc", "share": 0.1, "nitrogen": 0}, "what": "one periodic stack of amorphous Al₀.₉Sc₀.₁O₁.₅ and 4H-SiC(0001), with two interfaces", "formula": "Al41Sc5C120H24O81Si120", "method": "Quenched from the melt with the learned potential PET-MAD, and partly relaxed in r²SCAN with the channel's inner planes held. The barriers use this stack's line-up, HSE06 edges for the channel, and dielectric-dependent PBE0 edges for the vibrating glass. The channel is two mirrored halves, whose backs are capped with hydrogen and face each other across a gap.", "check_against_measurements": {"summary": "Barriers for holes were compared with 18 photoemission values from three groups, mostly of simple oxides on GaN. A change of insulator within one group's values was 0.63 eV off, against 1.03 eV for predicting no change, but among the metal oxides alone it was hardly better than predicting no change. Barriers for electrons failed the same check (1.6 eV off, no better than no change), and oxynitrides, the interface's own dipole and the other properties are unchecked.", "properties": {"barrier for holes": {"bar": "missed, with an error in a change of 0.63 eV, where 0.5 was allowed and predicting no change gives 1.03", "least_change_taken_as_resolved": "0.65 eV"}}, "failed": {"barrier for electrons": "an error in a change of 1.63 eV, against a bar of 0.50 and 1.60 for predicting no change"}}, "known_limit": "Against 12 measured cases on GaN and SiC, ten of this method's conduction edges were within about 0.8 eV, as often high as low. MgO's was about 3 eV too low, and that of an oxide of Al and Ti 1.5 eV too high. So a change in the barrier for electrons between insulators was no better than predicting none.", "caveats": ["By our own rule, a cell is partly crystallised if its cations' strongest Bragg peak is over half a perfect crystal's. Glassy ones have 0.15 to 0.4 of it, and some lie between.", "The hybrid's gaps of these glasses can miss those of real films by about 2 eV either way. Silica's is 9.9 eV against a measured 8.9 (Afanas'ev and Stesmans, 2000), and MgO's barriers on GaN are 2.3 eV for holes and 0.1 for electrons, against a measured 1.2 and 2.8 (Supardan and colleagues, 2019)."], "against_photoemission": "This very pair wasn't compared. In the check's Al₂O₃ on 4H-SiC, the insulator's conduction edge over the channel's valence edge is 0.82 eV below one group's measured value, and the barrier for holes is 0.71 eV above one group's measured value. This design may miss by another amount.", "quench_ps": 13.8, "partly_crystallised": false, "strongest_bragg_peak_of_the_cations": 0.26, "barriers_ev": {"electrons": 1.067, "holes": 2.797}, "r2scan_gap_at_one_k_point_ev": 3.001, "largest_force_left_ev_angstrom": 0.071, "structure_from_learned_potential": {"lattice_angstrom": [[9.228, 5.328, 0.0], [-9.228, 5.328, 0.0], [0.0, 0.0, 44.556]], "sites_fractional": [["Si", 0.0059, 0.5127, 0.6174], ["Si", 0.1761, 0.8411, 0.6144], ["Si", 0.007, 0.0064, 0.615], ["Si", 0.1712, 0.3347, 0.6164], ["Si", 0.336, 0.6708, 0.614], ["Si", 0.3368, 0.1702, 0.614], ["Si", 0.4997, 0.5036, 0.6141], ["Si", 0.6712, 0.8345, 0.6171], ["Si", 0.5049, 0.0076, 0.6137], ["Si", 0.6687, 0.3388, 0.6132], ["Si", 0.8361, 0.669, 0.6172], ["Si", 0.8358, 0.1692, 0.6155], ["C", 0.1702, 0.6718, 0.6007], ["C", 0.3386, 0.0056, 0.5996], ["C", 0.1715, 0.1724, 0.6004], ["C", 0.3332, 0.5025, 0.6007], ["C", 0.5049, 0.8383, 0.6021], ["C", 0.5022, 0.3382, 0.6003], ["C", 0.6697, 0.669, 0.6017], ["C", 0.8361, 0.0026, 0.6018], ["C", 0.6714, 0.1718, 0.6002], ["C", 0.8377, 0.5044, 0.6015], ["C", 0.0041, 0.8364, 0.6023], ["C", 0.0045, 0.3398, 0.6038], ["Si", 0.1667, 0.6671, 0.5585], ["Si", 0.3339, 0.0007, 0.5579], ["Si", 0.1674, 0.1679, 0.5584], ["Si", 0.3327, 0.4998, 0.5584], ["Si", 0.5011, 0.8342, 0.5589], ["Si", 0.5002, 0.3342, 0.5582], ["Si", 0.6676, 0.6673, 0.5591], ["Si", 0.8334, 0.0001, 0.5591], ["Si", 0.6675, 0.1674, 0.5581], ["Si", 0.8345, 0.5011, 0.5589], ["Si", 0.0003, 0.8335, 0.5592], ["Si", 0.0009, 0.3348, 0.5596], ["C", 0.1667, 0.5, 0.5445], ["C", 0.3333, 0.8333, 0.5445], ["C", 0.1667, 1.0, 0.5445], ["C", 0.3333, 0.3333, 0.5445], ["C", 0.5, 0.6667, 0.5445], ["C", 0.5, 0.1667, 0.5445], ["C", 0.6667, 0.5, 0.5445], ["C", 0.8333, 0.8333, 0.5445], ["C", 0.6667, 1.0, 0.5445], ["C", 0.8333, 0.3333, 0.5445], ["C", 0.0, 0.6667, 0.5445], ["C", 0.0, 0.1667, 0.5445], ["Si", 0.1667, 0.5, 0.502], ["Si", 0.3333, 0.8333, 0.502], ["Si", 0.1667, 1.0, 0.502], ["Si", 0.3333, 0.3333, 0.502], ["Si", 0.5, 0.6667, 0.502], ["Si", 0.5, 0.1667, 0.502], ["Si", 0.6667, 0.5, 0.502], ["Si", 0.8333, 0.8333, 0.502], ["Si", 0.6667, 1.0, 0.502], ["Si", 0.8333, 0.3333, 0.502], ["Si", 0.0, 0.6667, 0.502], ["Si", 0.0, 0.1667, 0.502], ["C", 0.1667, 0.6667, 0.4879], ["C", 0.3333, 0.0, 0.4879], ["C", 0.1667, 0.1667, 0.4879], ["C", 0.3333, 0.5, 0.4879], ["C", 0.5, 0.8333, 0.4879], ["C", 0.5, 0.3333, 0.4879], ["C", 0.6667, 0.6667, 0.4879], ["C", 0.8333, 0.0, 0.4879], ["C", 0.6667, 0.1667, 0.4879], ["C", 0.8333, 0.5, 0.4879], ["C", 0.0, 0.8333, 0.4879], ["C", 0.0, 0.3333, 0.4879], ["Si", 0.1667, 0.6667, 0.4455], ["Si", 0.3333, 0.0, 0.4455], ["Si", 0.1667, 0.1667, 0.4455], ["Si", 0.3333, 0.5, 0.4455], ["Si", 0.5, 0.8333, 0.4455], ["Si", 0.5, 0.3333, 0.4455], ["Si", 0.6667, 0.6667, 0.4455], ["Si", 0.8333, 0.0, 0.4455], ["Si", 0.6667, 0.1667, 0.4455], ["Si", 0.8333, 0.5, 0.4455], ["Si", 0.0, 0.8333, 0.4455], ["Si", 0.0, 0.3333, 0.4455], ["C", 1.0, 0.5, 0.4315], ["C", 0.1667, 0.8333, 0.4315], ["C", 0.0, 0.0, 0.4315], ["C", 0.1667, 0.3333, 0.4315], ["C", 0.3333, 0.6667, 0.4315], ["C", 0.3333, 0.1667, 0.4315], ["C", 0.5, 0.5, 0.4315], ["C", 0.6667, 0.8333, 0.4315], ["C", 0.5, 1.0, 0.4315], ["C", 0.6667, 0.3333, 0.4315], ["C", 0.8333, 0.6667, 0.4315], ["C", 0.8333, 0.1667, 0.4315], ["Si", 1.0, 0.5, 0.389], ["Si", 0.1667, 0.8333, 0.389], ["Si", 0.0, 0.0, 0.389], ["Si", 0.1667, 0.3333, 0.389], ["Si", 0.3333, 0.6667, 0.389], ["Si", 0.3333, 0.1667, 0.389], ["Si", 0.5, 0.5, 0.389], ["Si", 0.6667, 0.8333, 0.389], ["Si", 0.5, 1.0, 0.389], ["Si", 0.6667, 0.3333, 0.389], ["Si", 0.8333, 0.6667, 0.389], ["Si", 0.8333, 0.1667, 0.389], ["C", 0.1667, 0.6667, 0.3749], ["C", 0.3333, 0.0, 0.3749], ["C", 0.1667, 0.1667, 0.3749], ["C", 0.3333, 0.5, 0.3749], ["C", 0.5, 0.8333, 0.3749], ["C", 0.5, 0.3333, 0.3749], ["C", 0.6667, 0.6667, 0.3749], ["C", 0.8333, 0.0, 0.3749], ["C", 0.6667, 0.1667, 0.3749], ["C", 0.8333, 0.5, 0.3749], ["C", 0.0, 0.8333, 0.3749], ["C", 0.0, 0.3333, 0.3749], ["H", 0.1667, 0.6667, 0.3508], ["H", 0.3333, 0.0, 0.3508], ["H", 0.1667, 0.1667, 0.3508], ["H", 0.3333, 0.5, 0.3508], ["H", 0.5, 0.8333, 0.3508], ["H", 0.5, 0.3333, 0.3508], ["H", 0.6667, 0.6667, 0.3508], ["H", 0.8333, 0.0, 0.3508], ["H", 0.6667, 0.1667, 0.3508], ["H", 0.8333, 0.5, 0.3508], ["H", 0.0, 0.8333, 0.3508], ["H", 0.0, 0.3333, 0.3508], ["Si", 0.9954, 0.5039, 0.9998], ["Si", 0.1685, 0.8387, 0.0003], ["Si", 0.9997, 0.9999, 0.9993], ["Si", 0.1598, 0.3344, 0.0007], ["Si", 0.3297, 0.6614, 0.9972], ["Si", 0.3334, 0.17, 0.0005], ["Si", 0.4922, 0.4979, 0.9997], ["Si", 0.6642, 0.8388, 0.9977], ["Si", 0.4986, 0.0027, 0.0009], ["Si", 0.6629, 0.3365, 0.0004], ["Si", 0.8295, 0.6702, 0.0008], ["Si", 0.8317, 0.1709, 0.0002], ["C", 0.1655, 0.6678, 0.0126], ["C", 0.334, 0.0043, 0.0151], ["C", 0.1649, 0.1685, 0.0133], ["C", 0.3286, 0.4986, 0.0144], ["C", 0.4955, 0.8329, 0.0126], ["C", 0.4986, 0.3359, 0.0145], ["C", 0.6611, 0.6688, 0.0128], ["C", 0.8327, 0.0032, 0.013], ["C", 0.6654, 0.1696, 0.0141], ["C", 0.8294, 0.5025, 0.014], ["C", 0.9985, 0.834, 0.0144], ["C", 0.9959, 0.3366, 0.0144], ["Si", 0.1668, 0.6667, 0.0558], ["Si", 0.3335, 0.0007, 0.0569], ["Si", 0.1664, 0.1669, 0.0562], ["Si", 0.3326, 0.5, 0.0565], ["Si", 0.4989, 0.8326, 0.0557], ["Si", 0.4998, 0.3338, 0.0567], ["Si", 0.6654, 0.6673, 0.0559], ["Si", 0.8331, 0.0004, 0.0559], ["Si", 0.6665, 0.1671, 0.0567], ["Si", 0.8328, 0.5005, 0.0566], ["Si", 0.9998, 0.8334, 0.0566], ["Si", 0.9994, 0.334, 0.0567], ["C", 0.1667, 0.5, 0.0705], ["C", 0.3333, 0.8333, 0.0705], ["C", 0.1667, 1.0, 0.0705], ["C", 0.3333, 0.3333, 0.0705], ["C", 0.5, 0.6667, 0.0705], ["C", 0.5, 0.1667, 0.0705], ["C", 0.6667, 0.5, 0.0705], ["C", 0.8333, 0.8333, 0.0705], ["C", 0.6667, 1.0, 0.0705], ["C", 0.8333, 0.3333, 0.0705], ["C", 0.0, 0.6667, 0.0705], ["C", 0.0, 0.1667, 0.0705], ["Si", 0.1667, 0.5, 0.113], ["Si", 0.3333, 0.8333, 0.113], ["Si", 0.1667, 1.0, 0.113], ["Si", 0.3333, 0.3333, 0.113], ["Si", 0.5, 0.6667, 0.113], ["Si", 0.5, 0.1667, 0.113], ["Si", 0.6667, 0.5, 0.113], ["Si", 0.8333, 0.8333, 0.113], ["Si", 0.6667, 1.0, 0.113], ["Si", 0.8333, 0.3333, 0.113], ["Si", 0.0, 0.6667, 0.113], ["Si", 0.0, 0.1667, 0.113], ["C", 0.1667, 0.6667, 0.1272], ["C", 0.3333, 0.0, 0.1272], ["C", 0.1667, 0.1667, 0.1272], ["C", 0.3333, 0.5, 0.1272], ["C", 0.5, 0.8333, 0.1272], ["C", 0.5, 0.3333, 0.1272], ["C", 0.6667, 0.6667, 0.1272], ["C", 0.8333, 0.0, 0.1272], ["C", 0.6667, 0.1667, 0.1272], ["C", 0.8333, 0.5, 0.1272], ["C", 0.0, 0.8333, 0.1272], ["C", 0.0, 0.3333, 0.1272], ["Si", 0.1667, 0.6667, 0.1695], ["Si", 0.3333, 0.0, 0.1695], ["Si", 0.1667, 0.1667, 0.1695], ["Si", 0.3333, 0.5, 0.1695], ["Si", 0.5, 0.8333, 0.1695], ["Si", 0.5, 0.3333, 0.1695], ["Si", 0.6667, 0.6667, 0.1695], ["Si", 0.8333, 0.0, 0.1695], ["Si", 0.6667, 0.1667, 0.1695], ["Si", 0.8333, 0.5, 0.1695], ["Si", 0.0, 0.8333, 0.1695], ["Si", 0.0, 0.3333, 0.1695], ["C", 1.0, 0.5, 0.1835], ["C", 0.1667, 0.8333, 0.1835], ["C", 0.0, 0.0, 0.1835], ["C", 0.1667, 0.3333, 0.1835], ["C", 0.3333, 0.6667, 0.1835], ["C", 0.3333, 0.1667, 0.1835], ["C", 0.5, 0.5, 0.1835], ["C", 0.6667, 0.8333, 0.1835], ["C", 0.5, 1.0, 0.1835], ["C", 0.6667, 0.3333, 0.1835], ["C", 0.8333, 0.6667, 0.1835], ["C", 0.8333, 0.1667, 0.1835], ["Si", 1.0, 0.5, 0.226], ["Si", 0.1667, 0.8333, 0.226], ["Si", 0.0, 0.0, 0.226], ["Si", 0.1667, 0.3333, 0.226], ["Si", 0.3333, 0.6667, 0.226], ["Si", 0.3333, 0.1667, 0.226], ["Si", 0.5, 0.5, 0.226], ["Si", 0.6667, 0.8333, 0.226], ["Si", 0.5, 1.0, 0.226], ["Si", 0.6667, 0.3333, 0.226], ["Si", 0.8333, 0.6667, 0.226], ["Si", 0.8333, 0.1667, 0.226], ["C", 0.1667, 0.6667, 0.2402], ["C", 0.3333, 0.0, 0.2402], ["C", 0.1667, 0.1667, 0.2402], ["C", 0.3333, 0.5, 0.2402], ["C", 0.5, 0.8333, 0.2402], ["C", 0.5, 0.3333, 0.2402], ["C", 0.6667, 0.6667, 0.2402], ["C", 0.8333, 0.0, 0.2402], ["C", 0.6667, 0.1667, 0.2402], ["C", 0.8333, 0.5, 0.2402], ["C", 0.0, 0.8333, 0.2402], ["C", 0.0, 0.3333, 0.2402], ["H", 0.1667, 0.6667, 0.2642], ["H", 0.3333, 0.0, 0.2642], ["H", 0.1667, 0.1667, 0.2642], ["H", 0.3333, 0.5, 0.2642], ["H", 0.5, 0.8333, 0.2642], ["H", 0.5, 0.3333, 0.2642], ["H", 0.6667, 0.6667, 0.2642], ["H", 0.8333, 0.0, 0.2642], ["H", 0.6667, 0.1667, 0.2642], ["H", 0.8333, 0.5, 0.2642], ["H", 0.0, 0.8333, 0.2642], ["H", 0.0, 0.3333, 0.2642], ["O", 0.2162, 0.8553, 0.6507], ["O", 0.0551, 0.7433, 0.6975], ["O", 0.2028, 0.531, 0.8416], ["O", 0.5342, 0.7036, 0.9073], ["O", 0.0923, 0.1242, 0.7682], ["Sc", 0.6943, 0.1069, 0.7743], ["Al", 0.8118, 0.1223, 0.7099], ["Al", 0.7752, 0.7142, 0.7568], ["O", 0.8352, 0.8203, 0.7934], ["O", 0.0216, 0.2524, 0.7063], ["O", 0.4326, 0.4708, 0.863], ["O", 0.1344, 0.2802, 0.8681], ["Al", 0.8766, 0.8669, 0.8755], ["Al", 0.4873, 0.3386, 0.9377], ["O", 0.4869, 0.9937, 0.7578], ["Sc", 0.7013, 0.821, 0.8245], ["O", 0.1349, 0.8764, 0.8034], ["Al", 0.3179, 0.9462, 0.7829], ["O", 0.635, 0.4861, 0.9125], ["O", 0.3391, 0.8718, 0.6979], ["O", 0.4971, 0.175, 0.9197], ["O", 0.8524, 0.995, 0.8528], ["O", 0.2231, 0.5646, 0.6979], ["Sc", 0.8288, 0.5278, 0.9313], ["O", 0.5738, 0.5796, 0.7666], ["O", 0.7487, 0.3146, 0.762], ["O", 0.9733, 0.7324, 0.9162], ["O", 0.1305, 0.4412, 0.9149], ["O", 0.6555, 0.3361, 0.9625], ["O", 0.2395, 0.9677, 0.7479], ["Al", 0.5046, 0.6095, 0.7329], ["Al", 0.3538, 0.5138, 0.8323], ["Al", 0.0671, 0.152, 0.679], ["Al", 0.3568, 0.0189, 0.6716], ["O", 0.6718, 0.0467, 0.9112], ["Al", 0.5635, 0.2146, 0.826], ["O", 0.1021, 0.075, 0.8227], ["O", 0.6867, 0.7296, 0.7204], ["Al", 0.0159, 0.153, 0.842], ["O", 0.4186, 0.4808, 0.7042], ["O", 0.3948, 0.0899, 0.8107], ["Al", 0.324, 0.5091, 0.673], ["O", 0.8295, 0.1934, 0.9628], ["Al", 0.3002, 0.3017, 0.8797], ["Sc", 0.1533, 0.6955, 0.8295], ["O", 0.7208, 0.4803, 0.7003], ["Al", 0.6758, 0.1868, 0.6669], ["O", 0.5828, 0.1669, 0.8644], ["Al", 0.0277, 0.9541, 0.7902], ["O", 0.3275, 0.632, 0.9614], ["O", 0.1437, 0.4184, 0.7572], ["Al", 0.7856, 0.457, 0.7878], ["Al", 0.7811, 0.3992, 0.7273], ["O", 0.1817, 0.3315, 0.6549], ["Al", 0.9049, 0.3377, 0.8242], ["O", 0.9376, 0.508, 0.8122], ["Al", 0.6585, 0.1721, 0.9412], ["Sc", 0.5239, 0.3764, 0.6816], ["O", 0.0473, 0.89, 0.8671], ["Al", 0.5826, 0.5915, 0.888], ["O", 0.66, 0.3296, 0.6505], ["O", 0.0794, 0.6232, 0.8745], ["O", 0.3434, 0.1622, 0.6505], ["O", 0.6688, 0.855, 0.9618], ["Al", 0.7157, 0.8516, 0.6907], ["O", 0.6311, 0.951, 0.7042], ["O", 0.7282, 0.2277, 0.7043], ["Al", 0.0925, 0.8811, 0.7223], ["Al", 0.6597, 0.8712, 0.9229], ["O", 0.0265, 0.0275, 0.6505], ["Al", 0.2079, 0.0026, 0.8389], ["O", 0.9072, 0.3119, 0.8636], ["O", 0.0024, 0.9878, 0.9631], ["O", 0.327, 0.6591, 0.6509], ["O", 0.9563, 0.4821, 0.7135], ["O", 0.8186, 0.1677, 0.6524], ["Al", 0.1437, 0.3001, 0.7831], ["O", 0.3068, 0.7799, 0.7956], ["O", 0.8342, 0.886, 0.9129], ["Al", 0.299, 0.474, 0.9405], ["O", 0.5144, 0.0352, 0.6514], ["Al", 0.4631, 0.7748, 0.7863], ["O", 0.4858, 0.6723, 0.8158], ["O", 0.8382, 0.0923, 0.7481], ["O", 0.8295, 0.6745, 0.9636], ["O", 0.6323, 0.9238, 0.7973], ["O", 0.0199, 0.5525, 0.6542], ["Al", 0.4773, 0.4042, 0.7838], ["Al", 0.9837, 0.0608, 0.7356], ["Al", 0.4684, 0.8895, 0.725], ["O", 0.2792, 0.9327, 0.9101], ["O", 0.7213, 0.7089, 0.862], ["O", 0.4341, 0.1645, 0.7001], ["O", 0.6706, 0.8224, 0.6533], ["Al", 0.7443, 0.2016, 0.8851], ["O", 0.8877, 0.0045, 0.6981], ["Al", 0.3393, 0.0106, 0.9458], ["O", 0.1404, 0.3403, 0.9636], ["Al", 0.9252, 0.8362, 0.9404], ["O", 0.3491, 0.1718, 0.9633], ["O", 0.3198, 0.1558, 0.8667], ["Al", 0.9882, 0.3521, 0.943], ["Al", 0.9011, 0.5839, 0.6816], ["O", 0.6084, 0.3878, 0.8073], ["O", 0.2769, 0.8924, 0.8561], ["O", 0.5048, 0.0237, 0.9634], ["Al", 0.0962, 0.459, 0.8763], ["O", 0.8346, 0.6571, 0.6533], ["O", 0.3414, 0.3525, 0.9173], ["Al", 0.0888, 0.4345, 0.7217], ["O", 0.003, 0.2562, 0.8112], ["O", 0.8213, 0.5782, 0.7586], ["Al", 0.2019, 0.7055, 0.6776], ["O", 0.9531, 0.8751, 0.7448], ["Al", 0.323, 0.1452, 0.7312], ["Al", 0.1231, 0.7981, 0.8891], ["O", 0.4745, 0.4932, 0.6508], ["O", 0.7241, 0.2175, 0.8143], ["O", 0.4484, 0.7327, 0.746], ["O", 0.1898, 0.8652, 0.9646], ["O", 0.464, 0.4689, 0.9632], ["O", 0.9767, 0.4935, 0.9626], ["O", 0.4119, 0.2891, 0.7539], ["Al", 0.4066, 0.0669, 0.8843], ["O", 0.3176, 0.3848, 0.8028], ["O", 0.1479, 0.0812, 0.7098], ["O", 0.8146, 0.3229, 0.9176]]}, "structure_after_r2scan": {"lattice_angstrom": [[9.228, 5.328, 0.0], [-9.228, 5.328, 0.0], [0.0, 0.0, 44.556]], "sites_fractional": [["Si", 0.0047, 0.5081, 0.617], ["Si", 0.1749, 0.8369, 0.6144], ["Si", 0.0056, 0.0023, 0.6149], ["Si", 0.1697, 0.3304, 0.6163], ["Si", 0.3347, 0.6663, 0.6142], ["Si", 0.3362, 0.1665, 0.6142], ["Si", 0.499, 0.5002, 0.6143], ["Si", 0.6702, 0.8307, 0.617], ["Si", 0.504, 0.0034, 0.6137], ["Si", 0.6682, 0.3349, 0.6132], ["Si", 0.8349, 0.6648, 0.6174], ["Si", 0.835, 0.1652, 0.6154], ["C", 0.1695, 0.6683, 0.6006], ["C", 0.3378, 0.0022, 0.5997], ["C", 0.1707, 0.1685, 0.6005], ["C", 0.3325, 0.499, 0.6007], ["C", 0.5036, 0.8346, 0.6022], ["C", 0.5017, 0.3349, 0.6005], ["C", 0.6689, 0.6658, 0.6018], ["C", 0.8354, 0.9991, 0.6017], ["C", 0.6704, 0.1681, 0.6002], ["C", 0.8366, 0.5008, 0.6014], ["C", 0.0031, 0.8328, 0.6024], ["C", 0.0035, 0.3361, 0.6037], ["Si", 0.1666, 0.6666, 0.5585], ["Si", 0.3339, 0.0003, 0.558], ["Si", 0.1675, 0.1674, 0.5585], ["Si", 0.3325, 0.4992, 0.5585], ["Si", 0.5008, 0.8336, 0.559], ["Si", 0.5001, 0.3337, 0.5583], ["Si", 0.6675, 0.6666, 0.5591], ["Si", 0.8333, 0.9994, 0.5591], ["Si", 0.6674, 0.1668, 0.5581], ["Si", 0.8343, 0.5004, 0.5589], ["Si", 0.0002, 0.8328, 0.5593], ["Si", 0.0008, 0.3341, 0.5596], ["C", 0.1667, 0.5, 0.5445], ["C", 0.3333, 0.8333, 0.5445], ["C", 0.1667, 1.0, 0.5445], ["C", 0.3333, 0.3333, 0.5445], ["C", 0.5, 0.6667, 0.5445], ["C", 0.5, 0.1667, 0.5445], ["C", 0.6667, 0.5, 0.5445], ["C", 0.8333, 0.8333, 0.5445], ["C", 0.6667, 1.0, 0.5445], ["C", 0.8333, 0.3333, 0.5445], ["C", 0.0, 0.6667, 0.5445], ["C", 0.0, 0.1667, 0.5445], ["Si", 0.1667, 0.5, 0.502], ["Si", 0.3333, 0.8333, 0.502], ["Si", 0.1667, 1.0, 0.502], ["Si", 0.3333, 0.3333, 0.502], ["Si", 0.5, 0.6667, 0.502], ["Si", 0.5, 0.1667, 0.502], ["Si", 0.6667, 0.5, 0.502], ["Si", 0.8333, 0.8333, 0.502], ["Si", 0.6667, 1.0, 0.502], ["Si", 0.8333, 0.3333, 0.502], ["Si", 0.0, 0.6667, 0.502], ["Si", 0.0, 0.1667, 0.502], ["C", 0.1667, 0.6667, 0.4879], ["C", 0.3333, 0.0, 0.4879], ["C", 0.1667, 0.1667, 0.4879], ["C", 0.3333, 0.5, 0.4879], ["C", 0.5, 0.8333, 0.4879], ["C", 0.5, 0.3333, 0.4879], ["C", 0.6667, 0.6667, 0.4879], ["C", 0.8333, 0.0, 0.4879], ["C", 0.6667, 0.1667, 0.4879], ["C", 0.8333, 0.5, 0.4879], ["C", 0.0, 0.8333, 0.4879], ["C", 0.0, 0.3333, 0.4879], ["Si", 0.1667, 0.6667, 0.4455], ["Si", 0.3333, 0.0, 0.4455], ["Si", 0.1667, 0.1667, 0.4455], ["Si", 0.3333, 0.5, 0.4455], ["Si", 0.5, 0.8333, 0.4455], ["Si", 0.5, 0.3333, 0.4455], ["Si", 0.6667, 0.6667, 0.4455], ["Si", 0.8333, 0.0, 0.4455], ["Si", 0.6667, 0.1667, 0.4455], ["Si", 0.8333, 0.5, 0.4455], ["Si", 0.0, 0.8333, 0.4455], ["Si", 0.0, 0.3333, 0.4455], ["C", 1.0, 0.5, 0.4315], ["C", 0.1667, 0.8333, 0.4315], ["C", 0.0, 0.0, 0.4315], ["C", 0.1667, 0.3333, 0.4315], ["C", 0.3333, 0.6667, 0.4315], ["C", 0.3333, 0.1667, 0.4315], ["C", 0.5, 0.5, 0.4315], ["C", 0.6667, 0.8333, 0.4315], ["C", 0.5, 1.0, 0.4315], ["C", 0.6667, 0.3333, 0.4315], ["C", 0.8333, 0.6667, 0.4315], ["C", 0.8333, 0.1667, 0.4315], ["Si", 1.0, 0.5, 0.389], ["Si", 0.1667, 0.8333, 0.389], ["Si", 0.0, 0.0, 0.389], ["Si", 0.1667, 0.3333, 0.389], ["Si", 0.3333, 0.6667, 0.389], ["Si", 0.3333, 0.1667, 0.389], ["Si", 0.5, 0.5, 0.389], ["Si", 0.6667, 0.8333, 0.389], ["Si", 0.5, 1.0, 0.389], ["Si", 0.6667, 0.3333, 0.389], ["Si", 0.8333, 0.6667, 0.389], ["Si", 0.8333, 0.1667, 0.389], ["C", 0.1667, 0.6667, 0.3749], ["C", 0.3333, 0.0, 0.3749], ["C", 0.1667, 0.1667, 0.3749], ["C", 0.3333, 0.5, 0.3749], ["C", 0.5, 0.8333, 0.3749], ["C", 0.5, 0.3333, 0.3749], ["C", 0.6667, 0.6667, 0.3749], ["C", 0.8333, 0.0, 0.3749], ["C", 0.6667, 0.1667, 0.3749], ["C", 0.8333, 0.5, 0.3749], ["C", 0.0, 0.8333, 0.3749], ["C", 0.0, 0.3333, 0.3749], ["H", 0.1667, 0.6667, 0.3508], ["H", 0.3333, 0.0, 0.3508], ["H", 0.1667, 0.1667, 0.3508], ["H", 0.3333, 0.5, 0.3508], ["H", 0.5, 0.8333, 0.3508], ["H", 0.5, 0.3333, 0.3508], ["H", 0.6667, 0.6667, 0.3508], ["H", 0.8333, 0.0, 0.3508], ["H", 0.6667, 0.1667, 0.3508], ["H", 0.8333, 0.5, 0.3508], ["H", 0.0, 0.8333, 0.3508], ["H", 0.0, 0.3333, 0.3508], ["Si", 0.9949, 0.5006, 0.9998], ["Si", 0.1676, 0.8356, 0.0003], ["Si", 0.9982, 0.9962, 0.9992], ["Si", 0.1591, 0.3308, 0.0011], ["Si", 0.3288, 0.6578, 0.9971], ["Si", 0.3323, 0.1665, 0.0006], ["Si", 0.4912, 0.4945, 0.9998], ["Si", 0.6633, 0.8353, 0.9977], ["Si", 0.4977, 0.9991, 0.0011], ["Si", 0.662, 0.3331, 0.0006], ["Si", 0.829, 0.6668, 0.0009], ["Si", 0.8308, 0.1674, 0.0004], ["C", 0.1649, 0.6652, 0.0125], ["C", 0.3332, 0.0012, 0.0151], ["C", 0.1639, 0.1651, 0.0133], ["C", 0.328, 0.4958, 0.0145], ["C", 0.4948, 0.8298, 0.0125], ["C", 0.4978, 0.3329, 0.0146], ["C", 0.6606, 0.6658, 0.0127], ["C", 0.8319, 0.0003, 0.013], ["C", 0.6645, 0.1667, 0.0142], ["C", 0.8289, 0.4996, 0.0139], ["C", 0.9978, 0.8311, 0.0145], ["C", 0.9952, 0.3337, 0.0146], ["Si", 0.1667, 0.6662, 0.0557], ["Si", 0.3334, 0.0002, 0.0569], ["Si", 0.1662, 0.1662, 0.0562], ["Si", 0.3325, 0.4995, 0.0565], ["Si", 0.4986, 0.8319, 0.0557], ["Si", 0.4996, 0.3333, 0.0567], ["Si", 0.6652, 0.6667, 0.0558], ["Si", 0.8331, 0.9999, 0.0559], ["Si", 0.6663, 0.1667, 0.0566], ["Si", 0.8326, 0.5, 0.0565], ["Si", 0.9996, 0.8329, 0.0565], ["Si", 0.9992, 0.3335, 0.0567], ["C", 0.1667, 0.5, 0.0705], ["C", 0.3333, 0.8333, 0.0705], ["C", 0.1667, 1.0, 0.0705], ["C", 0.3333, 0.3333, 0.0705], ["C", 0.5, 0.6667, 0.0705], ["C", 0.5, 0.1667, 0.0705], ["C", 0.6667, 0.5, 0.0705], ["C", 0.8333, 0.8333, 0.0705], ["C", 0.6667, 1.0, 0.0705], ["C", 0.8333, 0.3333, 0.0705], ["C", 0.0, 0.6667, 0.0705], ["C", 0.0, 0.1667, 0.0705], ["Si", 0.1667, 0.5, 0.113], ["Si", 0.3333, 0.8333, 0.113], ["Si", 0.1667, 1.0, 0.113], ["Si", 0.3333, 0.3333, 0.113], ["Si", 0.5, 0.6667, 0.113], ["Si", 0.5, 0.1667, 0.113], ["Si", 0.6667, 0.5, 0.113], ["Si", 0.8333, 0.8333, 0.113], ["Si", 0.6667, 1.0, 0.113], ["Si", 0.8333, 0.3333, 0.113], ["Si", 0.0, 0.6667, 0.113], ["Si", 0.0, 0.1667, 0.113], ["C", 0.1667, 0.6667, 0.1272], ["C", 0.3333, 0.0, 0.1272], ["C", 0.1667, 0.1667, 0.1272], ["C", 0.3333, 0.5, 0.1272], ["C", 0.5, 0.8333, 0.1272], ["C", 0.5, 0.3333, 0.1272], ["C", 0.6667, 0.6667, 0.1272], ["C", 0.8333, 0.0, 0.1272], ["C", 0.6667, 0.1667, 0.1272], ["C", 0.8333, 0.5, 0.1272], ["C", 0.0, 0.8333, 0.1272], ["C", 0.0, 0.3333, 0.1272], ["Si", 0.1667, 0.6667, 0.1695], ["Si", 0.3333, 0.0, 0.1695], ["Si", 0.1667, 0.1667, 0.1695], ["Si", 0.3333, 0.5, 0.1695], ["Si", 0.5, 0.8333, 0.1695], ["Si", 0.5, 0.3333, 0.1695], ["Si", 0.6667, 0.6667, 0.1695], ["Si", 0.8333, 0.0, 0.1695], ["Si", 0.6667, 0.1667, 0.1695], ["Si", 0.8333, 0.5, 0.1695], ["Si", 0.0, 0.8333, 0.1695], ["Si", 0.0, 0.3333, 0.1695], ["C", 1.0, 0.5, 0.1835], ["C", 0.1667, 0.8333, 0.1835], ["C", 0.0, 0.0, 0.1835], ["C", 0.1667, 0.3333, 0.1835], ["C", 0.3333, 0.6667, 0.1835], ["C", 0.3333, 0.1667, 0.1835], ["C", 0.5, 0.5, 0.1835], ["C", 0.6667, 0.8333, 0.1835], ["C", 0.5, 1.0, 0.1835], ["C", 0.6667, 0.3333, 0.1835], ["C", 0.8333, 0.6667, 0.1835], ["C", 0.8333, 0.1667, 0.1835], ["Si", 1.0, 0.5, 0.226], ["Si", 0.1667, 0.8333, 0.226], ["Si", 0.0, 0.0, 0.226], ["Si", 0.1667, 0.3333, 0.226], ["Si", 0.3333, 0.6667, 0.226], ["Si", 0.3333, 0.1667, 0.226], ["Si", 0.5, 0.5, 0.226], ["Si", 0.6667, 0.8333, 0.226], ["Si", 0.5, 1.0, 0.226], ["Si", 0.6667, 0.3333, 0.226], ["Si", 0.8333, 0.6667, 0.226], ["Si", 0.8333, 0.1667, 0.226], ["C", 0.1667, 0.6667, 0.2402], ["C", 0.3333, 0.0, 0.2402], ["C", 0.1667, 0.1667, 0.2402], ["C", 0.3333, 0.5, 0.2402], ["C", 0.5, 0.8333, 0.2402], ["C", 0.5, 0.3333, 0.2402], ["C", 0.6667, 0.6667, 0.2402], ["C", 0.8333, 0.0, 0.2402], ["C", 0.6667, 0.1667, 0.2402], ["C", 0.8333, 0.5, 0.2402], ["C", 0.0, 0.8333, 0.2402], ["C", 0.0, 0.3333, 0.2402], ["H", 0.1667, 0.6667, 0.2642], ["H", 0.3333, 0.0, 0.2642], ["H", 0.1667, 0.1667, 0.2642], ["H", 0.3333, 0.5, 0.2642], ["H", 0.5, 0.8333, 0.2642], ["H", 0.5, 0.3333, 0.2642], ["H", 0.6667, 0.6667, 0.2642], ["H", 0.8333, 0.0, 0.2642], ["H", 0.6667, 0.1667, 0.2642], ["H", 0.8333, 0.5, 0.2642], ["H", 0.0, 0.8333, 0.2642], ["H", 0.0, 0.3333, 0.2642], ["O", 0.2152, 0.8484, 0.6507], ["O", 0.051, 0.729, 0.6972], ["O", 0.1975, 0.5149, 0.842], ["O", 0.535, 0.696, 0.9069], ["O", 0.0828, 0.1042, 0.7683], ["Sc", 0.6884, 0.0894, 0.7741], ["Al", 0.8068, 0.1093, 0.7098], ["Al", 0.7689, 0.6958, 0.7562], ["O", 0.8312, 0.8015, 0.7929], ["O", 0.0141, 0.2406, 0.7056], ["O", 0.4276, 0.457, 0.8635], ["O", 0.1292, 0.2625, 0.8683], ["Al", 0.8735, 0.8509, 0.8755], ["Al", 0.4856, 0.3314, 0.9382], ["O", 0.4797, 0.9761, 0.7582], ["Sc", 0.6976, 0.8033, 0.8242], ["O", 0.1296, 0.8575, 0.8035], ["Al", 0.3124, 0.9284, 0.783], ["O", 0.6323, 0.4768, 0.9129], ["O", 0.3351, 0.8601, 0.6979], ["O", 0.4946, 0.1663, 0.92], ["O", 0.8494, 0.9774, 0.8523], ["O", 0.2187, 0.5533, 0.698], ["Sc", 0.8269, 0.5196, 0.9317], ["O", 0.5677, 0.5625, 0.7664], ["O", 0.7429, 0.2969, 0.7619], ["O", 0.9741, 0.723, 0.9165], ["O", 0.127, 0.4303, 0.915], ["O", 0.6536, 0.3307, 0.9625], ["O", 0.2328, 0.9516, 0.7481], ["Al", 0.4976, 0.5929, 0.7328], ["Al", 0.3477, 0.497, 0.8325], ["Al", 0.0608, 0.1414, 0.6791], ["Al", 0.3554, 0.0095, 0.6716], ["O", 0.6723, 0.0382, 0.9115], ["Al", 0.5574, 0.1973, 0.826], ["O", 0.1, 0.0584, 0.8225], ["O", 0.6793, 0.7133, 0.7202], ["Al", 0.0133, 0.1354, 0.8419], ["O", 0.4103, 0.4642, 0.7042], ["O", 0.3883, 0.0706, 0.8112], ["Al", 0.3197, 0.4987, 0.6728], ["O", 0.8279, 0.1889, 0.963], ["Al", 0.2958, 0.2875, 0.8802], ["Sc", 0.1471, 0.6786, 0.8295], ["O", 0.7146, 0.4667, 0.7002], ["Al", 0.6762, 0.1809, 0.6667], ["O", 0.5794, 0.1539, 0.8647], ["Al", 0.0237, 0.9362, 0.7903], ["O", 0.3253, 0.6253, 0.9614], ["O", 0.1367, 0.399, 0.7568], ["Al", 0.7791, 0.4382, 0.7879], ["Al", 0.776, 0.3884, 0.7277], ["O", 0.1791, 0.3243, 0.6547], ["Al", 0.8994, 0.3196, 0.8242], ["O", 0.9314, 0.4894, 0.8121], ["Al", 0.6577, 0.1654, 0.9416], ["Sc", 0.5174, 0.363, 0.6808], ["O", 0.0445, 0.8756, 0.8671], ["Al", 0.5788, 0.5794, 0.8881], ["O", 0.66, 0.3235, 0.6505], ["O", 0.0746, 0.6093, 0.8746], ["O", 0.3451, 0.1578, 0.6508], ["O", 0.6672, 0.8492, 0.9618], ["Al", 0.7099, 0.8377, 0.6906], ["O", 0.6259, 0.9358, 0.705], ["O", 0.7223, 0.2139, 0.7044], ["Al", 0.0884, 0.8666, 0.7218], ["Al", 0.6605, 0.8625, 0.923], ["O", 0.023, 0.0203, 0.6505], ["Al", 0.2059, 0.9871, 0.839], ["O", 0.903, 0.299, 0.8637], ["O", 0.9999, 0.9816, 0.9631], ["O", 0.3227, 0.6502, 0.6511], ["O", 0.9505, 0.4685, 0.7136], ["O", 0.8179, 0.1616, 0.6522], ["Al", 0.1372, 0.2816, 0.7829], ["O", 0.3028, 0.7632, 0.796], ["O", 0.8337, 0.8744, 0.9129], ["Al", 0.2971, 0.4655, 0.941], ["O", 0.5138, 0.0297, 0.6515], ["Al", 0.4583, 0.7576, 0.7864], ["O", 0.4806, 0.655, 0.8159], ["O", 0.8336, 0.0772, 0.748], ["O", 0.83, 0.6687, 0.9636], ["O", 0.6286, 0.9059, 0.7969], ["O", 0.0173, 0.5445, 0.654], ["Al", 0.4708, 0.3881, 0.784], ["Al", 0.9745, 0.0398, 0.7356], ["Al", 0.4621, 0.8735, 0.7251], ["O", 0.2785, 0.923, 0.9103], ["O", 0.7184, 0.6927, 0.862], ["O", 0.4294, 0.1521, 0.7006], ["O", 0.668, 0.817, 0.6531], ["Al", 0.7417, 0.1916, 0.8855], ["O", 0.8817, 0.9902, 0.6982], ["Al", 0.3388, 0.0051, 0.9459], ["O", 0.139, 0.3346, 0.964], ["Al", 0.928, 0.8293, 0.9405], ["O", 0.3486, 0.1664, 0.9635], ["O", 0.3162, 0.1417, 0.8671], ["Al", 0.9872, 0.3454, 0.9434], ["Al", 0.8954, 0.5711, 0.6812], ["O", 0.6017, 0.37, 0.8073], ["O", 0.271, 0.8746, 0.8564], ["O", 0.5037, 0.0187, 0.9636], ["Al", 0.0908, 0.4451, 0.8764], ["O", 0.8314, 0.6491, 0.6535], ["O", 0.3382, 0.3425, 0.9177], ["Al", 0.0832, 0.4214, 0.7214], ["O", 0.9985, 0.2389, 0.8114], ["O", 0.8115, 0.5567, 0.758], ["Al", 0.1972, 0.6943, 0.6772], ["O", 0.9455, 0.8553, 0.7438], ["Al", 0.3165, 0.1299, 0.7314], ["Al", 0.1233, 0.7863, 0.889], ["O", 0.4725, 0.487, 0.6509], ["O", 0.7179, 0.1998, 0.8145], ["O", 0.4413, 0.7159, 0.7461], ["O", 0.1884, 0.8618, 0.9646], ["O", 0.4615, 0.4624, 0.9634], ["O", 0.9751, 0.4869, 0.9626], ["O", 0.4014, 0.2704, 0.7549], ["Al", 0.4057, 0.0574, 0.885], ["O", 0.3106, 0.3679, 0.803], ["O", 0.142, 0.067, 0.7101], ["O", 0.8109, 0.3148, 0.9175]]}, "definitions": "The barrier for holes is the channel's valence edge less the insulator's, and that for electrons is the insulator's conduction edge less the channel's. By our own rule, the glass's valence edge passes over one filled level for every 20 anions, which in oxides usually puts it 0.2 to 0.7 eV under the highest, and with nitrogen can put it further. Its conduction edge passes over up to as many empty levels that are spread over fewer than ten atoms.", "run_times": ["r²SCAN and HSE06 on the channel's crystal (8 atoms): 8 s on 16 vCPUs (Intel Xeon).", "melt, quench and vibrations of the glass with PET-MAD, 6 runs (125 atoms): 1,288 to 2,532 s each on 4 vCPUs (AMD EPYC, Intel Xeon).", "r²SCAN relaxation of the glass in the DFT code, 6 runs (125 atoms): 91 to 264 s each on 16 vCPUs (AMD EPYC).", "levels of the glass in the DFT code, once with HSE06 and twice with dielectric-dependent PBE0, 6 runs (125 atoms): 146 to 462 s each on 16 vCPUs (AMD EPYC, Intel Xeon).", "melt and quench of the insulator on the channel with PET-MAD, 10 runs (295 atoms): 708 to 4,097 s each on 16 vCPUs (AMD EPYC, Intel Xeon).", "r²SCAN relaxation of the stack in the DFT code, 10 runs (391 atoms): 145 to 469 s each on 16 vCPUs (AMD EPYC, Intel Xeon)."]}